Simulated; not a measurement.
{"formula": "Ni3TeO6", "space_group": "R3", "property": "the paramagnet's gap, local moments and mass enhancement, from its d electrons' repulsion", "method": {"name": "DFT+DMFT, starting from the crystal as relaxed in r²SCAN+U (U = 2.4 eV on Ni)", "program": "w2dynamics 1.1.5; Quantum ESPRESSO 7.5; TRIQS 4.0.2", "settings": {"double_counting": "following", "kelvin": 600, "anion_u": true}, "run_in": "r²SCAN+DMFT at 600 K", "by_quantity": ["band gap: r²SCAN+DMFT at 600 K, paramagnetic"], "in_general": "Dynamical mean-field theory solves open d shells' density–density repulsion by quantum Monte Carlo, without magnetic order, spin–orbit coupling or correlations between atoms. It starts from DFT, with a fixed U lowering anions' p levels. U is from linear response (±0.5 eV), and J 70% of the atom's. Gaps are mostly within 1 eV of measurement (Fe₂O₃'s is nearly doubled), γ within about threefold. Some Mott insulators stay metallic. Its bands are r²SCAN's, or PBEsol's if that loop fails, lets a d count run away or loses a high spin. In our tests its gaps on r²SCAN's and PBEsol's bands differed by up to about 0.8 eV, either way. On r²SCAN's its γ was lower in 9 of 10 metals, typically by 15%, and so further below measurement in 8. On r²SCAN's bands over a third of the high-spin oxides of Mn, Fe and Co didn't settle, and so got no values. On PBEsol's, the fluoride MnF₂'s gap is 2 to 4 eV too narrow. Quantum ESPRESSO gives the bands and U. TRIQS gives the orbitals and lattice sums, and w2dynamics the Monte Carlo, which TRIQS repeats. Our own scripts run the loop, fit the self-energy, and derive gaps, masses and γ.", "caveats": ["A broad band may give none, though it holds many states. The gap is found from a self-energy that is continued from imaginary frequencies, so gaps that differ by under about 0.4 eV may differ only by noise.", "Hund's coupling, the double counting and the use of a U on anions were chosen here to suit measured gaps, masses and heat capacities, perhaps including this crystal's."]}, "structure": {"cell": {"a": 5.117, "c": 13.805}, "sites": [["Ni", "3a", 0, 0, 0], ["Ni", "3a", 0, 0, 0.2026], ["Ni", "3a", 0, 0, 0.4933], ["Te", "3a", 0, 0, 0.694], ["O", "9b", 0.0309, 0.6916, 0.7641], ["O", "9b", 0.0406, 0.3706, 0.2694]], "relaxed_in": "r²SCAN+U (U = 2.4 eV on Ni)", "starting_structure": "a measured one from the Crystallography Open Database"}, "values": {"paramagnet's_state_by_DMFT_(insulator_semimetal_bad_metal_damped_metal_or_Fermi_liquid)": "insulator", "paramagnet's_gap_by_DMFT_in_eV": 3.1, "magnetic_ions'_share_of_the_states_at_the_poorer_edge_of_the_gap_by_DMFT_taken_as_0_if_there_is_no_gap_or_a_wide_band_sets_it_in_%": 0, "mass_enhancement_by_DMFT": null, "electronic_heat_capacity_coefficient_γ_by_DMFT_per_formula_unit_in_mJ/(mol_K²)": null, "paramagnet's_largest_lasting_local_moment_along_one_axis_by_DMFT_in_μB": 1.9, "largest_instantaneous_local_moment_along_one_axis_by_DMFT_in_μB": 1.92}, "notes_on_the_results": {"notes": ["DFT+DMFT of the paramagnet at 600 K, by w2dynamics and TRIQS on Quantum ESPRESSO's r²SCAN bands without spin (with a GGA's pseudopotentials). A fixed U, from linear response in other compounds, acts on the p shells: 8 eV on O and 2 eV on Te. The d shells have U from linear response in PBEsol and J at 70% of the free atom's: 9.0 and 0.93 eV for Ni1; 8.9 and 0.93 eV for Ni2; 8.9 and 0.93 eV for Ni3.", "The paramagnet is an insulator, with a gap of 3.1 eV, where the bands have none. A wide band with few states sets that gap. The main bodies of states begin 3.9 eV apart, and are 30% Ni1 d, 13% Ni2 d and 9% Ni3 d on the filled side and 1% Ni1 d, 4% Ni2 d and 1% Ni3 d on the empty one.", "Ni1's d shell holds 8.11 electrons with its share of the bonds (8.34 in the bands), and that number fluctuates by ±0.35. Electrons in each orbital, lowest level first (x lies along a, and z at right angles to a and b): t₂g 2.00 × 2; t₂g (dz²) 1.99; eg 1.06 × 2.", "Ni1's moment is 1.91 μB at any instant, as a root mean square along one axis, and 1.87 μB of that lasts rather than being screened. Its d states peak at about −2.8 and +4.5 eV from the middle of the gap.", "Ni2's d shell holds 8.08 electrons with its share of the bonds (8.33 in the bands), and that number fluctuates by ±0.33. Electrons in each orbital, lowest level first (x lies along a, and z at right angles to a and b): t₂g 2.00 × 2; t₂g (dz²) 2.00; eg 1.05 × 2.", "Ni2's moment is 1.92 μB at any instant, as a root mean square along one axis, and 1.89 μB of that lasts rather than being screened. Its d states peak at about −2.8 and +5.1 eV from the middle of the gap.", "Ni3's d shell holds 8.09 electrons with its share of the bonds (8.39 in the bands), and that number fluctuates by ±0.34. Electrons in each orbital, lowest level first (x lies along a, and z at right angles to a and b): t₂g 2.00 × 2; t₂g (dz²) 2.00; eg 1.05 × 2.", "Ni3's moment is 1.92 μB at any instant, as a root mean square along one axis, and 1.89 μB of that lasts rather than being screened. Its d states peak at about −2.6 and +4.9 eV from the middle of the gap. Peaks that lie over 1 eV away are rough, and may merge. A broad band may give none, though it holds many states. The gap is found from a self-energy that is continued from imaginary frequencies, so gaps that differ by under about 0.4 eV may differ only by noise."]}, "run_times": {"this_calculation": ["Quantum ESPRESSO, DFPT@PBEsol linear-response Hubbard U with its ground state (10 atoms, 3 perturbed atoms, coarse k- and q-meshes): 25 min on 16 vCPUs (AMD EPYC)."]}}